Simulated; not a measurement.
{"property": "binding energies and charge levels of a defect pair", "host": "monoclinic HfO₂", "formula": "HfO2", "space_group": "P2_1/c", "defect": "Mg on a site of Hf next to Zr on a site of Hf", "symbol": "Mg_Hf–Zr_Hf", "method": "The defects' values and the gaps are calculated by DFT, and not measured. The main ones are the hybrid HSE06's, with PBE0's and r²SCAN's beside them where those were obtained. The program is the DFT code, a plane-wave PAW code, at 420 eV, with one mean-value k-point in each supercell. In every functional the cell is held at r²SCAN's lattice, and the host's sites and the distances between them are r²SCAN's. At each charge r²SCAN relaxed many starts in the small cell (sites, bonds made or broken, spins and random moves), and the best of those in the main cell. HSE06 then relaxed the best few at the charges that might be stable, with further starts where a carrier might settle on one atom. PBE0, whose gap is wider, relaxed HSE06's lowest states again. Charged cells have Kumagai and Oba's correction (Phys. Rev. B 89, 195205), by our own code, with the static permittivity. Band edges are the perfect crystal's in the same functional, a hybrid's from a coarse mesh plus r²SCAN's change to a fine one, and they aren't shifted to the measured gap. As a check of the size, r²SCAN's lowest structures were relaxed again in the large cell. There is no spin–orbit coupling, dispersion term or vibrational energy. Each run's spin is collinear and fixed. Open shells with no net spin were tried only on dangling bonds in a covalent crystal, or where some moments had turned over by themselves. Holes on separate anions were mostly tried only with parallel spins, so their net spin is undecided.", "known_error": "Against 60 measured levels of pairs, most of them in Si and none a deep one in an oxide, this method's HSE06 missed by 0.09 eV on average and by at most 0.42, so close levels or spins may be in the wrong order, and 14 of the 60 came out metastable or at or beyond a band's edge. Against 18 measured binding energies HSE06 missed by 0.21 eV on average and by at most 0.74, nearly always binding too strongly. Other functionals' values weren't checked against measurements. Levels in wide-gap oxides and nitrides are probably less sure, since they move with the share of exact exchange. The large cell moved about 95% of r²SCAN's levels and bindings by 0.09 eV or less, though it tends to move a layered host's further. Searching 61 defects again, with three times the random moves, found a lower state in HSE06 for 5 of them, by 0.2 to 0.5 eV, and at 7 of 183 stable charges.", "definitions": "The two parts are nearest neighbours of their kinds of site, and an interstitial lies beside its partner or on an atom beside it. A binding energy is the separate parts' energy less the pair's, so it's positive where they attract. At a fixed charge the parts share it in the cheapest way that their counted states allow, which may leave a hole (h⁺) or an electron (e⁻) to the crystal. At a given Fermi level each has its own stable charge, and electrons come and go at that level. A neutral defect is the lowest of its neutral state and its charged ones with their carriers given to the crystal, at the band's edge or self-trapped. Each charge has the lowest sites, shape and spin that were found for it, so a level may join states on unlike sites. Levels are thermodynamic. Stable charges, structures and unlabelled values are HSE06's. A level at or just beyond an edge is of a localised state, and may lie inside the real gap, above all where HSE06's is too narrow. Another functional's values are for the same charges, from its own valence band, and may lie outside its own gap. They're left out where no such state was obtained in it, or its lowest isn't counted. A state isn't counted if a carrier has over 30% of its weight spread on the far half of the atoms, so shallow, hydrogen-like levels are missing, and such a donor or acceptor shows as charged across the gap. Nor is one in which the host breaks down at an extreme charge, by joining its anions with more holes than the parts bring or by further atoms leaving their sites, though most that have a milder charge's shape do count, as do most pairs with v_O at +2. Such states weren't searched in full. A state's energy is its cell's less the perfect cell's, with its electrons exchanged at the valence band's top and no reservoir for its atoms. Its nearest atoms are in Å from its middle. An atom's moment is the spin in its share of the cell, which can be a neighbour's dangling bond's. A small v is a vacancy.", "notes_with_values_in_HSE06_unless_they_name_another_method": ["Some of these results are doubtful; see the notes after them."], "band_gap_eV": {"HSE06": 5.69, "PBE0": 6.45, "r2SCAN": 4.59}, "binding_energies": {"at_fixed_charge": [{"reaction": "Mg_Hf(+1) + Zr_Hf(0) → Mg_Hf–Zr_Hf(+1)", "binding_eV": {"HSE06": 0.21}}, {"reaction": "Mg_Hf(0) + Zr_Hf(0) → Mg_Hf–Zr_Hf(0)", "binding_eV": {"HSE06": 0.03, "PBE0": 0.03, "r2SCAN": 0.03, "r2SCAN_in_the_large_cell": 0.03}}, {"reaction": "Mg_Hf(-2) + Zr_Hf(0) → Mg_Hf–Zr_Hf(-2)", "binding_eV": {"HSE06": 0.06, "PBE0": 0.06, "r2SCAN": 0.06, "r2SCAN_in_the_large_cell": 0.03}}], "by_fermi_level_in_HSE06": [{"fermi_level": "the host's own trapped hole's", "reaction": "Mg_Hf(+2) + Zr_Hf(0) + e⁻ → Mg_Hf–Zr_Hf(+1)", "binding_eV": {"HSE06": 0.16}}, {"fermi_level": "mid-gap", "reaction": "Mg_Hf(-2) + Zr_Hf(0) → Mg_Hf–Zr_Hf(-2)", "binding_eV": {"HSE06": 0.06}}, {"fermi_level": "the conduction band's bottom", "reaction": "Mg_Hf(-2) + Zr_Hf(-1) → Mg_Hf–Zr_Hf(-2) + e⁻", "binding_eV": {"HSE06": -0.04}}], "between_neutral_defects_in_HSE06": {"binding_eV": {"HSE06": 0.03}, "with_their_carriers_in_the_crystal": []}, "further_apart_in_r2SCAN": {"charge": -2, "about": "Some pairings beyond nearest neighbours, on the nearest pair's kinds of site, each relaxed once at its spin, with no search. A negative energy means that it's bound more strongly.", "pairings": [{"sites_apart_Å": 4.54, "energy_above_the_nearest_pair_eV": {"r2SCAN": 0.02}}]}}, "stable_charges_in_HSE06": [1, 0, -2], "charge_transition_levels": [{"transition": "(+1/0)", "above_valence_band_eV": {"HSE06": 0.79, "r2SCAN": 0.18}, "below_conduction_band_in_HSE06_eV": 4.89}, {"transition": "(0/-2)", "above_valence_band_eV": {"HSE06": 1.3, "PBE0": 1.69, "r2SCAN": 0.46, "r2SCAN_in_the_large_cell": 0.48}, "below_conduction_band_in_HSE06_eV": 4.39}], "levels_of_metastable_charges_between": [{"transition": "(0/-1)", "above_valence_band_eV": {"HSE06": 1.61, "r2SCAN": 0.59}, "below_conduction_band_in_HSE06_eV": 4.08}, {"transition": "(-1/-2)", "above_valence_band_eV": {"HSE06": 1.0, "r2SCAN": 0.33}, "below_conduction_band_in_HSE06_eV": 4.69}], "parts_alone": {"Mg_Hf": {"stable_charges_in_HSE06": [2, 1, 0, -2], "charge_transition_levels": [{"transition": "(+2/+1)", "above_valence_band_eV": {"HSE06": 0.16, "PBE0": 0.54}, "below_conduction_band_in_HSE06_eV": 5.53}, {"transition": "(+1/0)", "above_valence_band_eV": {"HSE06": 0.61, "PBE0": 0.99}, "below_conduction_band_in_HSE06_eV": 5.08}, {"transition": "(0/-2)", "above_valence_band_eV": {"HSE06": 1.32, "PBE0": 1.7, "r2SCAN": 0.48, "r2SCAN_in_the_large_cell": 0.48}, "below_conduction_band_in_HSE06_eV": 4.37}], "levels_of_metastable_charges_between": [{"transition": "(0/-1)", "above_valence_band_eV": {"HSE06": 1.61, "PBE0": 1.99, "r2SCAN": 0.58, "r2SCAN_in_the_large_cell": 0.6}, "below_conduction_band_in_HSE06_eV": 4.08}, {"transition": "(-1/-2)", "above_valence_band_eV": {"HSE06": 1.03, "PBE0": 1.42, "r2SCAN": 0.37, "r2SCAN_in_the_large_cell": 0.36}, "below_conduction_band_in_HSE06_eV": 4.66}]}, "Zr_Hf": {"stable_charges_in_HSE06": [0, -1], "charge_transition_levels": [{"transition": "(0/-1)", "above_valence_band_eV": {"HSE06": 5.58, "PBE0": 5.99, "r2SCAN": 4.71}, "below_conduction_band_in_HSE06_eV": 0.11}]}}, "states": [{"method": "HSE06", "charge": 1, "stable_for_fermi_levels_eV": [0.0, 0.79], "net_spin_μB": 1, "structure": "One Mg lies 0.33 Å from a 7-fold site of Hf, with 7 O at 1.97 to 2.47 Å. One Zr lies on a 7-fold site of Hf, with 7 O at 2.03 to 2.33 Å. Those two atoms are 3.51 Å apart. Of the host's other atoms, these have drawn together: O–O from 2.79 to 1.31 Å. Of the host's other atoms, these have drawn apart: Hf–O from 2.14 to 3.14 Å. Its largest moments, in μB, are 0.44 on O and 0.41 on O.", "energy_eV": {"HSE06": 25339.952}, "of_which_Kumagai_Oba_correction_eV": -0.161, "nearest_atoms": ["Mg -1.37 0.10 -1.09", "Zr 1.37 -0.10 1.09", "O -1.93 -1.16 -2.51", "O 0.03 -1.42 1.87", "O 0.51 -0.64 -0.71", "O 2.86 -1.16 0.16", "O -2.33 -1.21 0.17", "O 1.93 1.41 2.51", "O 2.41 -1.11 2.76", "O -2.17 1.45 -2.67", "O -2.72 1.50 0.04", "O 2.43 1.53 -0.09", "O -0.12 2.00 -0.79", "O -0.12 1.57 0.45"], "next_state_found": {"method": "HSE06", "higher_by_eV": {"HSE06": 0.19}, "net_spin_μB": 1, "structure": "One Mg lies on a 7-fold site of Hf, with 7 O at 2.02 to 2.39 Å. One Zr lies on a 7-fold site of Hf, with 7 O at 2.02 to 2.24 Å. Those two atoms are 3.58 Å apart. Of the host's other atoms, these have drawn together: O–O from 2.79 to 1.44 Å. Of the host's other atoms, these have drawn apart: Hf–O from 2.14 to 3.06 Å. Its largest moments, in μB, are 0.78 on O and 0.12 on O."}}, {"method": "HSE06", "charge": 0, "stable_for_fermi_levels_eV": [0.79, 1.3], "net_spin_μB": 0, "structure": "One Mg lies on a 7-fold site of Hf, with 7 O at 2.03 to 2.34 Å. One Zr lies on a 7-fold site of Hf, with 7 O at 2.03 to 2.27 Å. Those two atoms are 3.35 Å apart. Of the host's other atoms, these have drawn together: O–O from 2.79 to 1.46 Å. Of the host's other atoms, these have drawn apart: Hf–O from 2.14 to 3.00 Å.", "energy_eV": {"HSE06": 25340.745}, "of_which_Kumagai_Oba_correction_eV": 0, "nearest_atoms": ["Mg -1.29 0.12 -1.06", "Zr 1.29 -0.12 1.06", "O -1.92 -1.16 -2.50", "O -0.01 -1.46 1.89", "O 0.50 -0.80 -0.70", "O -0.09 1.80 -0.97", "O 2.85 -1.19 0.16", "O -2.35 -1.23 0.18", "O 1.92 1.39 2.52", "O -0.18 1.42 0.44", "O 2.38 -1.14 2.76", "O 2.43 1.47 -0.07", "O -2.78 1.48 0.01", "O -2.27 1.44 -2.72"], "next_state_found": {"method": "HSE06", "higher_by_eV": {"HSE06": 0.38}, "net_spin_μB": 0, "structure": "One Mg lies on a 7-fold site of Hf, with 7 O at 2.08 to 2.27 Å. One Zr lies on a 7-fold site of Hf, with 7 O at 1.96 to 2.33 Å. Those two atoms are 3.35 Å apart. Of the host's other atoms, these have drawn together: O–O from 2.83 to 1.47 Å."}}, {"method": "HSE06", "charge": -1, "stable_for_fermi_levels_eV": null, "net_spin_μB": 1, "structure": "One Mg lies on a 7-fold site of Hf, with 7 O at 2.01 to 2.53 Å. One Zr lies on a 7-fold site of Hf, with 7 O at 1.97 to 2.31 Å. Those two atoms are 3.79 Å apart. Its largest moments, in μB, are 0.86 on O.", "energy_eV": {"HSE06": 25342.353}, "of_which_Kumagai_Oba_correction_eV": 0.352}, {"method": "HSE06", "charge": -2, "stable_for_fermi_levels_eV": [1.3, 5.69], "net_spin_μB": 0, "structure": "One Mg lies on a 7-fold site of Hf, with 7 O at 2.02 to 2.50 Å. One Zr lies on a 7-fold site of Hf, with 7 O at 1.98 to 2.32 Å. Those two atoms are 3.83 Å apart.", "energy_eV": {"HSE06": 25343.348}, "of_which_Kumagai_Oba_correction_eV": 0.883, "nearest_atoms": ["Mg -1.38 -1.31 0.25", "Zr 1.38 1.31 -0.25", "O -0.29 0.28 -0.54", "O 0.33 -2.36 0.50", "O 0.28 2.88 0.47", "O 0.70 2.00 -2.15", "O -0.68 -0.58 2.14", "O 2.12 -0.13 1.17", "O -2.12 -2.73 -1.26", "O 3.02 2.46 -1.23", "O -2.57 -2.85 1.41", "O 2.55 -0.22 -1.46", "O -3.06 -0.11 1.21", "O 2.58 2.39 1.41", "O -2.67 -0.13 -1.53"], "next_state_found": {"method": "HSE06", "higher_by_eV": {"HSE06": 0.03}, "net_spin_μB": 0, "structure": "One Mg lies on a 7-fold site of Hf, with 7 O at 2.02 to 2.50 Å. One Zr lies on a 7-fold site of Hf, with 7 O at 1.97 to 2.32 Å. Those two atoms are 3.36 Å apart."}}, {"method": "HSE06", "charge": -3, "stable_for_fermi_levels_eV": null, "net_spin_μB": 1, "structure": "One Mg lies on a 7-fold site of Hf, with 7 O at 2.02 to 2.50 Å. One Zr lies on a 7-fold site of Hf, with 7 O at 2.10 to 2.30 Å. Those two atoms are 4.00 Å apart. Its largest moments, in μB, are 0.40 on Zr.", "energy_eV": {"HSE06": 25349.288}, "of_which_Kumagai_Oba_correction_eV": 1.57}, {"method": "HSE06", "charge": -4, "stable_for_fermi_levels_eV": null, "net_spin_μB": 0, "structure": "One Zr lies on a 7-fold site of Hf, with 7 O at 2.03 to 2.37 Å. One Mg lies on a 7-fold site of Hf, with 7 O at 2.01 to 2.52 Å. Those two atoms are 3.82 Å apart.", "energy_eV": {"HSE06": 25355.466}, "of_which_Kumagai_Oba_correction_eV": 2.396}], "search": {"charges_tried": [-4, -3, -2, -1, 0, 1, 2], "r2SCAN_relaxations_in_the_small_cell": 390, "r2SCAN_relaxations_in_the_main_cell": 49, "HSE06_relaxations": 39}, "host_crystal": {"lattice": "relaxed in r²SCAN", "primitive_cell_Å": ["5.1140 0.0000 -0.0063", "0.0000 5.1815 0.0000", "-0.8642 0.0000 5.2243"], "atoms_Å": ["Hf 0.8923 0.2168 1.5230", "Hf 3.3574 4.9648 3.6950", "Hf 3.7896 2.8075 1.0828", "Hf 0.4602 2.3740 4.1351", "O -0.1845 3.8465 2.7241", "O 4.4343 1.3350 2.4938", "O 4.0022 1.2557 5.1060", "O 0.2476 3.9258 0.1120", "O 1.6318 0.8613 3.4243", "O 2.6180 4.3202 1.7937", "O 2.1859 3.4521 4.4058", "O 2.0639 1.7294 0.8121"], "static_permittivity_in_r2SCAN_xx_yy_zz": [19.8, 18.3, 15.0], "supercells": {"small": {"atoms": 96, "nearest_image_Å": 10.6}, "main": {"atoms": 144, "nearest_image_Å": 12.4, "matrix": [[-1, 2, -1], [1, 2, 1], [2, -1, -1]], "k_point": [0.23, -0.23, -0.208]}, "large": {"atoms": 288, "nearest_image_Å": 15.9}}}, "notes_on_the_results": {"notes_with_values_in_HSE06_unless_they_name_another_method": ["Mg_Hf–Zr_Hf(+1) has more bonds between the host's anions than at -2, so its further holes may be held by the rearranged host as much as by the defect.", "Mg_Hf–Zr_Hf(+1) wasn't searched in full, and its shape wasn't carried to further charges.", "The search of Mg_Hf–Zr_Hf(+1) was cut short, or few of its relaxations ended as this defect, so a lower state may be missing.", "Mg_Hf–Zr_Hf(+2) has a state in which atoms of the host have joined or left their sites to take the further holes, which isn't counted. It would lie under the less positive charges for a Fermi level below 0.83 eV.", "Mg_Hf(+2) has more bonds between the host's anions than at -2, so its further holes may be held by the rearranged host as much as by the defect.", "Mg_Hf(+1) has more bonds between the host's anions than at -2, so its further holes may be held by the rearranged host as much as by the defect.", "Mg_Hf(+1) has a state in which atoms of the host have joined or left their sites to take the further holes, which isn't counted. It would lie under the less positive charges for a Fermi level below 0.79 eV. The state that is given lies 0.19 eV above it.", "Mg_Hf(+2) has a state in which atoms of the host have joined or left their sites to take the further holes, which isn't counted. It would lie under the less positive charges for a Fermi level below 0.81 eV. The state that is given lies 0.86 eV above it.", "In HSE06 the host traps a hole by itself, 0.10 eV from the band's edge, so a further one that a defect holds no more than 0.05 eV deeper isn't counted."]}, "run_times": ["search of many r²SCAN relaxations, four at a time, in the small cell, 10 runs (96 atoms): 1,116 to 4,905 s each on 16 vCPUs (AMD EPYC).", "r²SCAN relaxation, in the main cell, 51 runs: 79 to 744 s each on 8 vCPUs (AMD EPYC, Intel Xeon).", "HSE06 band edges, in the primitive cell (12 atoms): 17 s on 32 vCPUs (AMD EPYC).", "r²SCAN band edges, in the primitive cell, 2 runs (12 atoms): 8 to 42 s each on 32 vCPUs (AMD EPYC).", "HSE06 relaxation, in the main cell, 40 runs: 7 to 38 s each on one H100.", "r²SCAN relaxation, in the large cell: 94 s on 32 vCPUs (AMD EPYC).", "r²SCAN relaxation, in the large cell, 4 runs: 7 to 19 s each on one H100.", "PBE0 relaxation, in the main cell, 5 runs: 6 to 20 s each on one H100.", "PBE0 band edges, in the primitive cell (12 atoms): 15 s on 32 vCPUs (AMD EPYC)."]}